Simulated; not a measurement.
{"formula": "NaLi2SbCl6", "space_group": "R3", "property": "Mössbauer parameters", "of": {"nucleus": "121Sb"}, "method": {"name": "r²SCAN", "program": "dft", "known_error": "In our tests its isomer shifts missed 16 measured ones by 0.5 mm/s on average, and its quadrupole couplings missed 83 measured ones of various elements, three of them Sb's, by 10% in the median."}, "notes": ["The parameters are for atoms at rest. Velocities are for the γ ray of 37.13 keV. The coupling is eQVzz, for the ground level's tabulated quadrupole moment Q of −543 mb (Stone, IAEA, INDC(NDS)-0833, 2021).", "The isomer shift is against InSb, from the density at the nucleus by a straight line that is fitted to the measured shifts of 16 sites. In our tests that line put InSb itself at +0.47 mm/s, and not at zero. How well it ranks similar crystals hasn't been tested.", "Spin–orbit coupling is left out, which can move the gradients at and beside Sb. In our tests it moved some heavy elements' by next to nothing, and Bi's in Bi₂Se₃ by over half.", "The remaining notes are on the crystal's structure and ground state.", "The gap of a halide in r²SCAN is typically 25 to 35% too narrow, by our tests.", "With spin–orbit coupling a gap in r²SCAN is usually too narrow, so it needn't be nearer the real one than the gap without."], "values": {"sites": {"Sb": {"isomer_shift_mm_per_s": -10.19, "quadrupole_coupling_mm_per_s": 1.94, "Vzz_1e21_V_per_m2": -4.41, "asymmetry": 0, "Vzz_axis": "along c"}}}, "structure": {"cell": {"a": 6.696, "c": 18.009}, "sites": [["Na", "3a", 0, 0, 0], ["Li", "3a", 0, 0, 0.1901], ["Li", "3a", 0, 0, 0.7173], ["Sb", "3a", 0, 0, 0.5125], ["Cl", "9b", 0.0383, 0.3445, 0.7736], ["Cl", "9b", 0.0545, 0.7051, 0.2689]], "relaxed_in": "r²SCAN", "starting_structure": "a calculated one from the Alexandria database"}, "ground_state": {"method": "r²SCAN", "program": "dft", "energy_above_hull_meV_per_atom": 28, "magnetic_order": "none"}, "notes_on_the_results": {"notes": ["By Löwdin's projections, Sb's valence shell holds 1.94 s and 1.91 p electrons, of which the p orbital along the axis of Vzz holds 0.66 electrons, and the two across it 0.63 each on average. These counts move charge from anions to cations, so they compare only between sites with like neighbours, and to about 0.03 electron. In our tests an imbalance of under 0.2 electron followed the gradient poorly. In a few test crystals an s electron was worth about −19 mm/s of shift, and a p electron +1."]}, "run_times": {"this_property": ["r²SCAN single point with electric field gradients (10 atoms, 196 k-points): 9 s on 4 vCPUs (Intel Xeon).", "r²SCAN single point (10 atoms, 196 k-points): 17 s on 4 vCPUs (Intel Xeon).", "Together these used 1.7 vCPU-minutes."]}}